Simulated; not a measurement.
{"formula": "ScVO3", "space_group": "Pnma", "property": "electronic permittivity and Born charges", "method": {"name": "HSE06 perturbation theory, with the ions held, on the structure from r²SCAN+U (U = 1 eV on V), in its magnetic order", "program": "dft", "known_error": "In our tests of HSE06 on 15 magnetic insulators, beside four in which it gave no value or didn't finish, the electronic permittivity was typically 6% from the measured one, and no crystal's mean error was much over 10%, except in two compounds of Eu, whose values were 20 and 51% too high."}, "notes": ["The indices and the reflectance, at normal incidence, hold well below the gap and above the vibrations, and the polarisability is by Clausius and Mossotti's relation. A single permittivity is a mean over directions, and the single index and the reflectance follow from the mean electronic permittivity. The principal indices are listed lowest first, and the birefringence is their spread.", "Tensors have x along a and y in the plane of a and b, and a Born tensor is that of the atom at its site's listed position, with a row for each direction of the field. An element's sites are numbered in the structure's order.", "The structure's stability wasn't tested in HSE06.", "The remaining notes are on the crystal's structure and ground state.", "In our tests on oxides, the gap in r²SCAN with a U missed measured ones by 0.5 eV on average, and was about as often too wide as too narrow.", "r²SCAN+U can choose the wrong magnetic order, or give one to a crystal that really has none."], "caution": "Some of these results are doubtful; see the notes after them.", "values": {"electronic_permittivity": 5.0, "refractive_index": 2.24, "principal_refractive_indices": [2.112, 2.271, 2.319], "birefringence": 0.207, "reflectance_below_the_gap": 0.146, "electronic_polarisability_Å3_per_formula_unit": 7.05, "electronic_permittivity_tensor": [[5.38, 0, 0], [0, 4.46, 0], [0, 0, 5.16]], "born_charges_e": [{"site": "Sc", "mean": 3.88, "tensor": [[4.14, 0, 0.12], [0, 3.4, 0], [0.18, 0, 4.1]]}, {"site": "V", "mean": 3.54, "tensor": [[3.91, 0.02, 0.26], [0.07, 3.03, 0.4], [0.46, 0.66, 3.69]]}, {"site": "O1", "mean": -2.39, "tensor": [[-2.06, 0, -0.56], [0, -2.61, 0], [-0.48, 0, -2.5]]}, {"site": "O2", "mean": -2.52, "tensor": [[-2.99, 0.29, 0.61], [0.31, -1.91, 0.04], [0.45, 0.01, -2.65]]}]}, "structure": {"cell": {"a": 5.336, "b": 7.692, "c": 5.035}, "sites": [["Sc", "4c", 0.0662, 0.25, 0.4787], ["V", "4a", 0, 0, 0], ["O", "4c", 0.43, 0.25, 0.6444], ["O", "8d", 0.1946, 0.5746, 0.6868]], "relaxed_in": "r²SCAN+U (U = 1 eV on V)", "starting_structure": "a calculated one from the Materials Project"}, "ground_state": {"method": "r²SCAN+U", "program": "dft", "energy_above_hull_meV_per_atom": 35, "magnetic_order": "antiferromagnetic"}, "notes_on_the_results": {"notes": ["Where the gap without exact exchange is narrow or closed, as it is here, HSE06's electronic permittivity can be far off."]}, "run_times": {"this_property": ["HSE06 single point (20 atoms, 36 k-points, spin-polarised): 7.0 min on 16 vCPUs (AMD EPYC).", "HSE06 DFPT permittivity and Born charges with their ground state (20 atoms, 36 k-points, 144-point k-mesh for the field's response in a reduced basis, 18-point k-mesh for the exact exchange in that response, spin-polarised): 69 min on 32 vCPUs (AMD EPYC).", "Together these used 39 vCPU-hours."]}}